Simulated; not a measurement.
{"formula": "BaEuMnS3", "space_group": "Cmcm", "property": "magnetic ground state among collinear orders", "method": {"name": "r²SCAN+rVV10", "program": "dft", "known_error": "On metals of V to Ni other than oxides and halides in our tests, it told rightly whether a magnet has a net moment or is an antiferromagnet in 82 of 96, made strong magnets' net moments 14% too large on average, and gave moments to 13 of 22 that have no magnetic order. Its competing phases and elements may have used any of our builds. Put on one zero, their energies agreed within 0.13 meV per atom in nine of ten, but about one magnetic run in fifty ended in another state."}, "notes": ["The moments are spins alone, and a site's is that within a sphere whose radius is about 0.4 of its atom's shortest bond.", "A label such as S1 counts that element's sites, in the structure's order.", "The polarisation is averaged over about 0.1 eV.", "r²SCAN can make the volume of a compound of divalent Eu 5% too small.", "r²SCAN+rVV10 can give a metal moments that are too large, or that the real one lacks, and can choose the wrong order."], "caution": "Some of these results are doubtful; see the notes after them.", "values": {"magnetic_order": "ferrimagnetic", "kind_of_order_is_decided_in_this_method": false, "net_moment_μB_per_formula_unit": 2.0, "magnetisation_T": 0.15, "site_moments_μB": {"Eu": 6.68, "Mn": -3.99, "S1": -0.08, "S2": -0.07}, "spin_polarisation_at_fermi_level_percent": 100, "whole_band_gap_of_the_insulating_spin_eV": 2.07, "list_of_orders": [{"order": "the ground state's order (spins opposed in none of the Mn–Mn pairs at 4.16 Å, none at 5.53 Å, none at 7.13 Å, all of the Eu–Mn pairs at 3.46 Å and all at 6.93 Å)", "energy_meV_per_magnetic_atom": -74}, {"order": "spins opposed in none of the Mn–Mn pairs at 4.16 Å, none at 5.53 Å, all at 7.13 Å, all of the Eu–Mn pairs at 3.46 Å and none at 6.93 Å", "energy_meV_per_magnetic_atom": -73}, {"order": "spins opposed in all of the Mn–Mn pairs at 4.16 Å, none at 5.53 Å, half at 7.13 Å, half of the Eu–Mn pairs at 3.46 Å and half at 6.93 Å", "energy_meV_per_magnetic_atom": -72}, {"order": "parallel spins", "energy_meV_per_magnetic_atom": 0}]}, "structure": {"cell": {"a": 4.15, "b": 13.636, "c": 10.823}, "sites": [["Ba", "4c", 0, 0.2552, 0.25], ["Eu", "4a", 0, 0, 0], ["Mn", "4c", 0, 0.5326, 0.25], ["S", "4c", 0, 0.9329, 0.25], ["S", "8f", 0, 0.3637, 0.5755]], "relaxed_in": "r²SCAN+rVV10", "starting_structure": "a calculated one from the Open Quantum Materials Database"}, "ground_state": {"method": "r²SCAN+rVV10", "program": "dft", "energy_above_hull_meV_per_atom": 50}, "notes_on_the_results": {"notes": ["By their coarse meshes of k-points, the list's energies can be several meV off.", "The magnetic order is undecided, since the lowest states are too close to rank with confidence. One of them has opposed spins and no net moment, and the values are for another. Spins are opposed in all of the Eu–Mn pairs at 3.44 Å and in none of the Eu–Eu pairs at 4.15 Å.", "This is the lowest state found from 11 collinear starts. The list's distances and energies, per Eu or Mn atom, are from rougher runs with fewer k-points, on the structure relaxed from parallel spins. With the two compared states relaxed and with the full k-points, this state lies 76 meV per Eu or Mn atom below parallel spins. The list leaves out further states, from −62 up.", "It is a half-metal, with its gap in the minority spin. r²SCAN puts europium's filled 4f states too high, which often closes a gap, and then makes its magnetic order and spin polarisation unreliable. In that functional the crystal's electrons nearly fill whole bands, so the real one may well be a semiconductor."]}}